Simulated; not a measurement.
{"formula": "C12H8MnN2O4", "space_group": "C2/c", "property": "magnetic ordering temperature, exchange couplings and magnons", "method": {"name": "r²SCAN+rVV10 fit to collinear orders' energies, with a classical Monte Carlo", "program": "The DFT code and UppASD 6.0.2", "known_error": "On insulators in our tests, it came within a quarter of the measured ordering temperature for 8 of 17, and was mostly too high."}, "notes": ["The couplings are from the energies of collinear orders, with the relaxed crystal held. 16 runs were made, in cells of up to 108 atoms. The k-meshes have 12 to 27 points.", "The magnons are from linear spin-wave theory without anisotropy.", "The Curie–Weiss temperature is much rougher than an ordering temperature, and can have the wrong sign where couplings compete.", "A coupling's neighbours are the number of such pairs that an atom of its first site has, on average.", "With the same couplings, quantum spins S would have mean-field and Curie–Weiss temperatures (S + 1)/S times as large as these classical ones.", "For Cr, Mn, Fe and Ni, r²SCAN's couplings are about 1.2 to 2.2 times too strong (judging by Alaei et al., arXiv:2504.15764). Classical spins order too low, which partly hides that in the temperature.", "The remaining notes are on the crystal's structure and ground state.", "Without a U, the gap in r²SCAN+rVV10 of a compound with moments on an open d shell can be several times too narrow.", "r²SCAN+rVV10 can choose the wrong magnetic order, or give one to a crystal that really has none."], "caution": "Some of these results are doubtful; see the notes after them.", "values": {"neel_temperature_K": null, "mean_field_temperature_K": 13, "curie_weiss_temperature_K": -12, "model_keeps_the_order": true, "magnon_bandwidth_meV": 1.3, "fastest_magnon_speed_km_per_s": 0.86, "slowest_magnon_speed_km_per_s": 0.05, "mean_spins_with_what_they_induce_μB": {"Mn": 5.0}, "chief_couplings": [{"pair": "Mn–Mn", "distance_Å": 4.84, "neighbours": 2, "spins": "opposed", "J_meV": -1.62}, {"pair": "Mn–Mn", "distance_Å": 7.28, "neighbours": 2, "spins": "opposed", "J_meV": 0.04}, {"pair": "Mn–Mn", "distance_Å": 8.69, "neighbours": 2, "spins": "parallel", "J_meV": 0.0}, {"pair": "Mn–Mn", "distance_Å": 8.71, "neighbours": 4, "spins": "parallel", "J_meV": 0.03}, {"pair": "Mn–Mn", "distance_Å": 8.78, "neighbours": 2, "spins": "parallel", "J_meV": 0.0}, {"pair": "Mn–Mn", "distance_Å": 9.39, "neighbours": 2, "spins": "opposed", "J_meV": 0.0}]}, "structure": {"cell": {"a": 15.105, "b": 8.691, "c": 8.784, "beta": 115.67}, "sites": [["N", "8f", 0.0934, 0.2261, 0.1619], ["H", "8f", 0.0167, 0.1784, 0.5729], ["H", "8f", 0.0914, 0.0392, 0.8253], ["H", "8f", 0.2123, 0.2617, 0.3883], ["H", "8f", 0.2286, 0.4857, 0.9783], ["Mn", "4e", 0, 0.3836, 0.25], ["C", "8f", 0.0607, 0.1643, 0.0073], ["C", "8f", 0.1217, 0.0875, 0.9514], ["C", "8f", 0.1391, 0.3864, 0.6531], ["C", "8f", 0.1891, 0.2103, 0.2653], ["C", "8f", 0.2205, 0.0725, 0.0592], ["C", "8f", 0.2447, 0.3669, 0.7784], ["O", "8f", 0.0803, 0.4358, 0.7074], ["O", "8f", 0.1173, 0.3488, 0.5019]], "relaxed_in": "r²SCAN+rVV10", "starting_structure": "a measured one from the Crystallography Open Database"}, "ground_state": {"method": "r²SCAN+rVV10", "program": "dft", "energy_above_hull_meV_per_atom": 212, "magnetic_order": "antiferromagnetic"}, "notes_on_the_results": {"notes": ["They are fitted to E = −Σ J e·e over pairs of unit vectors, so a positive J favours parallel spins. There are 7 couplings, out to 9.4 Å, which take in those of longer bonds. Of the couplings, 1 is too small to tell from none, and taken as none. The fit misses the energies by 0.00 meV per spin, where those energies span 3.3 meV per spin.", "All of one atom's couplings add up to: Mn +3.25 meV. In such a sum each counts as positive where it favours this order. In the model, parallel spins lie 3.2 meV per spin above this order, with the structure held.", "In the model this order is stable against every small turn, so no spiral, canting or other order lies lower.", "In a classical Monte Carlo (UppASD) it orders at 1.4 K, against 13 K in mean field. Its couplings of over a twentieth of the strongest join the spins only into chains. The Monte Carlo's figure then rests on what little holds the order together, and on the shape of the sample that was simulated, so it isn't given as a value. Whether and where the real crystal orders would also depend on quantum fluctuations and on the anisotropy, which is left out.", "The remaining notes are on the crystal's structure and ground state.", "Its volume ends 7% smaller and its cell's b ends 7% shorter than in the measured structure from which it began."]}, "run_times": {"this_property": ["r²SCAN+rVV10 single point, 16 runs (spin-polarised): from 14 s (54 atoms, 3×3×3 k-mesh) to 61 s (108 atoms, 15 k-points) on 16 vCPUs (AMD EPYC), summing to 7.1 min.", "UppASD, classical Heisenberg Monte Carlo temperature scan with the model's ground state and spin waves (2 spins and 14 couplings per cell, supercells of some thousands of spins): 16 s on 16 vCPUs (Intel Xeon).", "Together these used 2.0 vCPU-hours."]}}